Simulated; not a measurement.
{"formula": "ZnMn2O8", "space_group": "P-3", "property": "relaxed structure and formation energy", "method": {"name": "r²SCAN+rVV10", "program": "dft", "known_error": "On layered crystals in our tests, it missed measured formation enthalpies by 0.08 eV per atom and volumes by 1.9% on average. Its competing phases and elements may have used one too. Put on one zero, their energies agreed within 0.13 meV per atom in nine of ten, but about one magnetic run in fifty ended in another state."}, "notes": ["The hull is built from a list of measured and predicted phases of these elements, in the same method. Most of those were relaxed by a learned potential and then loosely by DFT, which in a few left the potential's cell as it was.", "In our tests the cohesive energies of 22 transition metals missed by 0.4 eV per atom on average, and a compound carries its elements' errors in proportion.", "A label such as O1 counts that element's sites, in the structure's order.", "Our list of phases has no other structure of this formula, so none was compared.", "The gap of an oxide of Zn, Cd, In or tetravalent Sn in r²SCAN+rVV10 is often half the real one."], "structure": {"cell": {"a": 4.976, "c": 6.825}, "sites": [["Zn", "1a", 0, 0, 0], ["Mn", "2d", "1/3", "2/3", 0.2538], ["O", "2d", "1/3", "2/3", 0.4828], ["O", "6g", 0.0425, 0.3495, 0.1747]], "relaxed_in": "r²SCAN+rVV10", "before_relaxation": {"source": "a guess, made by putting other elements into another crystal's structure, and relaxing or resizing it with learned potentials", "space_group": "P-3", "cell": {"a": 5.418, "c": 6.346}, "sites": [["Zn", "1a", 0, 0, 0], ["Mn", "2d", "1/3", "2/3", 0.2689], ["O", "2d", "1/3", "2/3", 0.5171], ["O", "6g", 0.1161, 0.3494, 0.1852]]}}, "values": {"formation_energy_eV_per_atom": -1.235, "energy_above_hull_meV_per_atom": 240, "cohesive_energy_eV_per_atom": 4.09, "band_gap_eV": 1.8, "gap_is_direct": false, "least_direct_gap_eV": 1.89, "density_g_per_cm3": 3.44, "volume_Å3_per_atom": 13.3, "magnetic_order": "none", "dimensions_of_bonding": 2, "is_polar": false, "nearest_neighbours_Å": {"Mn–O": 1.56, "Zn–O": 2.03}, "neighbours": {"Zn": "6 O at 2.03 Å [ZnO₆ octahedron]", "Mn": "4 O (1 at 1.56 and 3 at 1.61 Å) [MnO₄ tetrahedron]", "O1": "1 Mn at 1.56 Å", "O2": "1 Mn at 1.61 Å and 1 Zn at 2.03 Å (Mn–O–Zn 134°)"}, "shortest_distances_of_other_pairs_Å": {"Zn–Mn": 3.35}, "lowest_mixture_of_other_formulas": [{"formula": "Zn2Mn3O8", "space_group": "Pmn2_1", "share_of_atoms": 0.591, "formation_energy_eV_per_atom": -1.984, "structure_is_by_analogy": true}, {"formula": "O2", "space_group": "C2/m", "share_of_atoms": 0.273, "formation_energy_eV_per_atom": -0.068, "structure_is_from": "the Materials Project"}, {"formula": "MnO2", "space_group": "P4_2/mnm", "share_of_atoms": 0.136, "formation_energy_eV_per_atom": -2.078, "structure_is_from": "the Materials Project"}], "energy_above_that_mixture_meV_per_atom": 240}, "notes_on_the_results": {"notes": ["DFT reaches this structure both by itself and after a learned potential has taken the relaxation's first steps. No distortion of lower symmetry was looked for, except any that an order of spins or orbitals brings, so the crystal may be unstable against one.", "Through its 6 O, Zn shares corners with 6 Mn. Through its 4 O, Mn shares corners with 3 Zn.", "The strongest bonds, judged by their lengths, form layers, and the shortest contact between those is O–O at 2.88 Å.", "The formation energy is relative to hcp Zn, antiferromagnetic δ-Mn (lower in r²SCAN+rVV10 than its usual form) and O₂ molecules.", "No lower state came from starting with parallel or opposed spins.", "The band gap is indirect, from L to a point near k = (0.33, 0.33, 0.1). The least direct gap lies at a point near k = (0.23, 0.38, 0.06). Here k is in the reciprocal axes of the conventional cell."]}, "run_times": {"relaxation_and_ground_state": ["The learned potential PET-OMat, first guess at the structure, which DFT may not use (11 atoms): 12 s on 4 vCPUs (Intel Xeon).", "r²SCAN+rVV10 single point, 6 runs (11 atoms): from 6 s (48 k-points, light settings) to 17 s (135 k-points, spin-polarised, light settings) on 4 vCPUs (AMD EPYC), summing to 76 s.", "r²SCAN+rVV10 single point, 4 runs (spin-polarised, light settings): from 6 s (11 atoms, 150 k-points) to 11 s (22 atoms, 72 k-points) on 16 vCPUs (AMD EPYC), summing to 32 s.", "r²SCAN+rVV10 relaxation, 2 runs (11 atoms): 9 s (72 k-points, 9 steps) and 9 s (288 k-points, 2 steps) on 16 vCPUs (AMD EPYC).", "r²SCAN+rVV10 relaxation, 2 runs (11 atoms): 9 s (48 k-points, 5 steps) and 11 s (36 k-points, 8 steps) on 4 vCPUs (AMD EPYC).", "r²SCAN+rVV10 single point with band energies (11 atoms, 81 k-points, bands at 89 k-points): 6 s on 16 vCPUs (AMD EPYC).", "r²SCAN+rVV10 single point with band energies, 2 runs (11 atoms, 81 k-points): 8 s (bands at 15 k-points) and 11 s (bands at 37 k-points) on 4 vCPUs (AMD EPYC).", "Together these used 23 vCPU-minutes."]}}